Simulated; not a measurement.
{"formula": "Sc3Ni2Al7", "space_group": "R-3m", "property": "Bader charges", "method": {"name": "r²SCAN, with Bader's analysis of the density", "program": "our DFT code", "known_error": "In our tests on over 100 crystals, our DFT code's and VASP's mean charges of an element differed by 0.01 e in the median, and by about 0.3 e at most, in perchlorates, where our DFT code's match a calculation with all the electrons."}, "notes": ["Sites are numbered by element in the order of the structure's list, and are given only where an element's atoms differ by 0.05 e or more.", "A Bader charge is not an oxidation state: in a salt it's usually smaller, and in an alloy it also counts how the atoms share the space.", "Our own script averages the atoms' charges, and gives any maximum of the density on a bond between two like atoms of a non-metal or metalloid to those atoms.", "Electrons between the atoms, as in an electride, count as an atom's unless the density has a maximum there."], "values": {"mean_charges_e": {"Sc": 1.45, "Ni": -3.37, "Al": 0.34}, "charges_of_unlike_sites_e": {"Sc1": 1.58, "Sc2": 1.39, "Al1": -0.57, "Al2": 0.49}, "mean_basin_volumes_Å3": {"Sc": 12.5, "Ni": 27.0, "Al": 15.0}}, "structure": {"cell": {"a": 5.263, "c": 24.598}, "sites": [["Sc", "3a", 0, 0, 0], ["Sc", "6c", 0, 0, 0.1447], ["Ni", "6c", 0, 0, 0.3346], ["Al", "3b", 0, 0, 0.5], ["Al", "18h", 0.1644, 0.8356, 0.2565]], "relaxed_in": "r²SCAN", "starting_structure": "a calculated one from the Alexandria database"}, "ground_state": {"method": "r²SCAN", "program": "our DFT code", "energy_above_hull_meV_per_atom": 50, "magnetic_order": "none"}, "run_times": {"this_property": ["Our DFT code, r²SCAN single point with Bader charges (12 atoms, 500 k-points): 50 s on 4 vCPUs (AMD EPYC)."]}}